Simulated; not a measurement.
{"formula": "MgZnO2", "space_group": "P3m1", "property": "Seebeck coefficient against doping and temperature", "of": {"carriers": "holes"}, "method": {"name": "Boltzmann equation at a constant relaxation time, on r²SCAN's bands with spin–orbit coupling", "program": "The DFT code and BoltzTraP2 26.3.1", "known_error": "In our only tests with gaps over 1 eV in r²SCAN, on three oxides and TiCoSb, whose gaps reach 2.2 eV, it fell short of all 14 measured coefficients, typically by a third."}, "notes": ["BoltzTraP2 interpolated the bands from 137 k-points that symmetry leaves distinct, and misses further points near the edges by about 1 meV.", "Each mass is that of one parabolic band with as many holes and the same conductivity or Seebeck coefficient.", "The values without an axis are for grains of all orientations side by side.", "While one sign of carrier conducts, the coefficient depends on how the relaxation time changes with energy, and not on its length. The second set of values has scattering in proportion to the density of states, which in doped crystals missed measurements by more, nearly always falling short, and sometimes had the wrong sign.", "Doping only moves the Fermi level in the static crystal's bands, which is crude at 10²¹ per cm³. Phonon drag and polarons are left out, and whether the crystal can be so doped or so heated isn't calculated.", "The remaining notes are on the crystal's structure and ground state.", "The gap of an oxide of Zn, Cd, In or tetravalent Sn in r²SCAN is often half the real one."], "caution": "Some of these results are doubtful; see the notes after them.", "values": {"net_doping_per_cm3": [1e+18, 1e+19, 1e+20, 1e+21], "seebeck_coefficient_microvolt_per_K": {"300 K": [722, 524, 328, 152], "600 K": [829, 631, 433, 244], "900 K": [886, 688, 490, 295]}, "seebeck_coefficient_with_scattering_by_density_of_states_microvolt_per_K": {"300 K": [646, 448, 259, 98], "600 K": [758, 559, 363, 181], "900 K": [822, 624, 426, 236]}, "seebeck_coefficient_by_axis_microvolt_per_K": {"a": {"300 K": [719, 521, 325, 147], "600 K": [828, 630, 433, 245], "900 K": [892, 694, 496, 302]}, "c": {"300 K": [726, 528, 332, 158], "600 K": [829, 631, 434, 242], "900 K": [879, 680, 482, 286]}}, "conductivity_over_relaxation_time_1e18_per_ohm_m_s": {"300 K": [0.0076, 0.076, 0.76, 7.7], "600 K": [0.0077, 0.077, 0.77, 7.7], "900 K": [0.0076, 0.076, 0.76, 7.6]}, "conductivity_over_relaxation_time_by_axis_1e18_per_ohm_m_s": {"a": {"300 K": [0.0064, 0.064, 0.64, 6.4], "600 K": [0.0063, 0.063, 0.63, 6.3], "900 K": [0.0064, 0.064, 0.64, 6.4]}, "c": {"300 K": [0.01, 0.1, 1.0, 10], "600 K": [0.01, 0.1, 1.0, 10], "900 K": [0.01, 0.1, 1.0, 10]}}, "fermi_level_below_the_valence_band_top_eV": {"300 K": [-0.14, -0.08, -0.02, 0.06], "600 K": [-0.35, -0.23, -0.11, 0.02], "900 K": [-0.58, -0.4, -0.22, -0.04]}, "conductivity_mass_in_electron_masses": {"300 K": [3.7, 3.7, 3.7, 3.7], "600 K": [3.7, 3.7, 3.7, 3.7], "900 K": [3.7, 3.7, 3.7, 3.7]}, "seebeck_mass_in_electron_masses": {"300 K": [5.9, 5.9, 5.9, 6.2], "600 K": [6.7, 6.7, 6.7, 6.9], "900 K": [7.0, 7.0, 7.0, 7.1]}, "highest_power_factor_over_relaxation_time_1e10_W_per_m_K2_s": {"300 K": 18, "600 K": 46, "900 K": 67}, "doping_at_that_power_factor_per_cm3": {"300 K": 1e+21, "600 K": 1e+21, "900 K": 1e+21}, "seebeck_coefficient_at_that_power_factor_microvolt_per_K": {"300 K": 152, "600 K": 244, "900 K": 295}, "gap_of_these_bands_eV": 2.48}, "structure": {"cell": {"a": 3.092, "c": 5.162}, "sites": [["Mg", "1a", 0, 0, 0], ["Zn", "1b", "1/3", "2/3", 0.4734], ["O", "1b", "1/3", "2/3", 0.834], ["O", "1c", "2/3", "1/3", 0.2823]], "relaxed_in": "r²SCAN", "starting_structure": "a calculated one from the Alexandria database"}, "ground_state": {"method": "r²SCAN", "program": "dft", "energy_above_hull_meV_per_atom": 89, "magnetic_order": "none"}, "notes_on_the_results": {"notes": ["The bands have a gap of 2.48 eV, against a gap of 2.49 eV without spin–orbit coupling.", "Within 0.3 eV of their top, the valence bands have maxima at Γ (one valley), at Γ (one valley, 0.02 eV lower), at a point near k = (0.02, 0.02, 0) (one valley, in one spin–orbit branch, 0.15 eV lower) and at Γ (one valley, in one spin–orbit branch, 0.16 eV lower). Here k is in the reciprocal axes of the conventional cell. Valleys with a barrier of under 15 meV between them count as one. Where the coupling parts the spins, a valley that is named for a point may lie beside it.", "The highest power factor is sought among the dopings of 10¹⁷ to 10²¹ per cm³ that give the coefficient the carriers' own sign, and leave the Fermi level within 0.5 eV of the gap. At 300, 600 and 900 K it is still rising at one of those limits.", "The remaining notes are on the crystal's structure and ground state.", "Another structure of this formula, one from the Materials Project in space group R-3m, lies 39 meV per atom below the crystal."]}, "run_times": {"this_property": ["r²SCAN+SOC single point with band energies, 3 runs (4 atoms, 243 k-points): from 7 s (bands at 35 k-points) to 10 s (bands at 107 k-points) on 4 vCPUs (AMD EPYC), summing to 24 s.", "BoltzTraP2, band interpolation and Boltzmann transport (4 atoms, 12 bands, 137 irreducible k-points): 19 s on 4 vCPUs (AMD EPYC).", "BoltzTraP2, band interpolation and search for valleys (4 atoms, 12 bands, 137 irreducible k-points): 7 s on 4 vCPUs (AMD EPYC).", "Together these used 3.3 vCPU-minutes."]}}